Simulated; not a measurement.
{"defect": "a dangling bond on O, backed by one Al", "passivant": "Cl in place of the O", "place": "1.2 Å into the amorphous Al₂O₃ from interface 2, monolayer WSe₂ over amorphous Al₂O₃", "stack": "amorphous Al₂O₃ on monolayer WSe₂", "series": ["one dangling bond's passivants (at H219, a dangling bond on O, backed by one Al) in a stack of amorphous Al₂O₃ on monolayer WSe₂, by the passivant", "Cl in place of the O on the dangling bonds in a stack of amorphous Al₂O₃ on monolayer WSe₂"], "model": "The clean cell has 220 atoms and is 13.2 × 11.4 Å in the plane. It repeats 6 Å of monolayer WSe₂ and 13 Å of amorphous Al₂O₃, with no vacuum. The periodic stack alternates unstrained monolayer WSe₂ with amorphous Al₂O₃, whose outermost O atoms are 11 Å apart, across van der Waals gaps. The oxide's faces have 2.7 H atoms per nm², in six hydroxyl groups and one water molecule that is bound to Al. The oxide was melted and quenched alone, between flat walls, on the learned potential NEP89, and then annealed on the learned potential PET-MAD, while a restraint kept the film from polarising along the normal. This one was chosen from 8 that r²SCAN+rVV10 relaxed, by their energies, gaps, built-in fields and odd coordinations. r²SCAN+rVV10 aged it by keeping whichever of 126 local disturbances lowered it, and relaxed its atoms and its period. It is one model of many possible local structures.", "method": "Plane-wave PAW DFT in our DFT code, with waves that fade out about a cutoff of 510 eV and end at 561, the one k-point (¼, ¼, ¼) and 0.01 eV of Gaussian smearing. The meta-GGA r²SCAN and the screened hybrid HSE06 each relaxed all the atoms, at a fixed lattice. In this stack r²SCAN has rVV10 and HSE06 has D3(BJ), and the others have no dispersion. In the model that corrects for periodic images, the sheet has its bulk crystal's permittivities over one layer's spacing, and a further 0.6 Å of vacuum, with smoothed edges, parts it from the insulator on each side. That width was fitted to the far atoms' potentials in 58 charged states of such stacks with glasses, and in five with h-BN. The learned potential PET-MAD, which knows no charge, relaxed 21 starts of the bare defect and 13 with the passivant, and proposed their forms. Rough neutral single points, and then the relaxed states' orbitals, suggested which charges could be stable with the Fermi level between about -1.6 and 3.2 eV on HSE06's scale below. No charge past ±4 was tried, nor past ±2 in a cell that differs from the clean one only by an O atom or an added H. r²SCAN relaxed the likeliest forms, and any that were built by rule, with the charge +1, 0 or −1 when bare and 0 with the passivant. HSE06 relaxed the lowest of them, and further starts. Each charge's lowest state was then solved again with a free spin and a search for lower electronic states. A charge counts only if it stays at the defect, and its periodic images are removed by this study's own solution of Komsa and Pasquarello's model for layered dielectrics. The single points are only of the charges that HSE06 holds. So small a cell can't show a shallow level. A layer's band edges are calculated apart, in the same functional on a k-mesh, and lined up by the potential at its inner atoms. They are the bulk material's, and lack a thin layer's confinement, though a monolayer's are those of the lone sheet. A crystal's have r²SCAN's shift from spin–orbit coupling, which nothing else has, and a glass's lie in the tails of its bands. No energy has vibrations or temperature.", "known_errors": "Against 10 measured activation energies of H₂'s reaction with dangling bonds and of the H's loss, with zero-point terms, HSE06 was 0.35 eV off on average (16% of their size). That missed our marks, but beat predicting no change between like cases. The others' mean misses were: HISS 0.36 eV (17%), r²SCAN 0.39 eV (18%). At the Si and Ge of a channel, its barriers counted from H₂ in the gas were on average 0.33 eV too low (21%), and its energies to free an H atom 0.48 eV too high (18%). Some of the measured barriers count from H₂ dissolved in the oxide, which could move that first error by 0.1 eV (6%) either way. Those are all in Si, SiGe, SiC or SiO₂, and no other material's, passivant's or step's energy was checked. r²SCAN's anharmonic X–H stretches were on average 2.6% from 12 measured ones, some of them on free surfaces. That failed our check, as it did no better between like cases than predicting no change. Against 10 measured levels of dangling bonds at Si and SiC under SiO₂, HSE06 was 0.58 eV off on average (28% of the gap). That failed our check, as it did no better between like cases than predicting no change. On Si its +1/0 levels were on average 0.31 eV too low (28%), and its 0/−1 levels 0.13 eV too high (12%). On SiC those of a C adatom over a second-layer C, which may not be the measured centre, were 2.01 eV too high (62%). Against 46 measured levels of main-group defects in bulk crystals, placed in the middle of such stacks' channels, HSE06 gave a value for 43, and was 0.13 eV off on average (7% of the gap). That missed our marks, but beat predicting no change between like cases. Against 24 measured levels of transition metals placed likewise, HSE06 was 0.18 eV off on average (13% of the gap). That passed our check. Against 9 measured levels in insulators, which are less surely assigned, HSE06 gave a value for 7, and was 0.54 eV off on average (8% of the insulator's calculated gap), mostly too low. That missed our marks, but beat predicting no change between like cases. Against 36 measured valence offsets at insulators, HSE06 was 0.73 eV off on average (36% of their size), mostly too low. That missed our marks, but beat predicting no change between like cases. HSE06's isotropic hyperfine couplings were a median of 22% from 9 measured ones. That missed our marks, but beat predicting no change between like cases. A 4×4 k-mesh moved r²SCAN's formation energies of seven defects by up to 0.03 eV (about 1%) in a stack on Si that is 12 Å wide, and a Si vacancy's by 0.18 eV (about 5%) in one of 11 Å. The search for forms had one round unless the method says two, and it can miss a lower one, above all in a glass. After one round, a harder search put some charge over 0.1 eV lower in r²SCAN in 18 of 70 random defects, by 0.55 eV on average (19% of those formation energies) and up to 1.3. After two, a third round did so in 8 of 50 others, by 0.47 eV on average (23% of those formation energies) and up to 1.0. A state with fewer than two unpaired electrons had our DFT code's light search for lower electronic states, and its standard one lowered none of 180 such states. In 139 defects, VASP's r²SCAN levels on the same structures differed by 0.02 eV on average (0.8% of the first layer's HSE06 gap). In 73 cases drawn at random, a wider search from another seed found a passivated form over 0.1 eV lower in r²SCAN for 21, by up to 3.44 eV (74% of its binding energy). In 69 cases, VASP's r²SCAN binding energy on the same structures differed by 0.03 eV on average (0.5%).", "notes": ["Where a charge has rebonded, that goes into its binding and reaction energies too.", "Bare: In HSE06's charge −1 every held start rebonded, so that the defect left the site at which it was made, or spread into the glass. A level to a charge that stayed includes that rearrangement, which needn't be undone when the carrier returns.", "Bare: In charge 0 the atoms ended in different forms in HSE06 and r²SCAN, so part of their difference is one of structure.", "Bare: In HSE06's charge +1, 0 and −1 the whole sheet has slid along the film, as only so small a cell allows. That is in its energy.", "Bare: In HSE06's charge −1 one of the stack's own H atoms has left its bond (O162–H217), which makes another defect. Its energy and levels include that reaction.", "Bare: The defect may have further levels in its own layer's wider gap, since a charge whose orbital lies in the bands of monolayer WSe₂ can't be kept on it here.", "Bare: A level within about 1 eV of an edge of amorphous Al₂O₃ may be that of a carrier which the glass traps by itself, beside the defect.", "Bare: At a level outside the gap of monolayer WSe₂, one of the two charges would in time give its carrier to those bands. It stays at the defect here, since this thin cell's gap is wider or its own atoms hold it.", "With the passivant: In HSE06's charge 0 the whole sheet has slid along the film, as only so small a cell allows. That is in its energy.", "With the passivant: No other charge was run, as no form had an orbital at the defect that could take one in that range. This cell can't show a shallow level.", "With the passivant: The defect may have further levels in its own layer's wider gap, since a charge whose orbital lies in the bands of monolayer WSe₂ can't be kept on it here.", "Bare: In HSE06's charge +1 the atoms that have moved or rebonded reach nearly or right across the cell, so that form may need its own periodic images. "], "conventions": "Edges, levels and orbitals count from each functional's own valence edge of monolayer WSe₂, where that layer comes nearest to the bare defect. A built-in field makes that edge vary with depth, which moves any energy that changes the charge. A binding energy is what it takes to remove the passivant, and a reaction energy is negative where passivation gives energy off. An energy at an edge or at mid-gap has the Fermi level there in monolayer WSe₂, and each defect in its lowest held charge. Atoms keep their numbers in the clean stack, added ones follow those, and z runs across the layers. Each near atom is at its periodic image nearest the defect, so a bond may cross the cell's edge. An IAO charge is an atom's charge in our DFT code's intrinsic atomic orbitals.", "band_edges_eV": {"HSE06": {"monolayer WSe₂": {"valence": 0.0, "conduction": 1.75}, "amorphous Al₂O₃": {"valence": -2.22, "conduction": 3.21}}, "HISS": {"monolayer WSe₂": {"valence": 0.0, "conduction": 1.82}, "amorphous Al₂O₃": {"valence": -2.82, "conduction": 3.69}}, "TASK": {"monolayer WSe₂": {"valence": 0.0, "conduction": 1.49}, "amorphous Al₂O₃": {"valence": -1.68, "conduction": 4.44}}, "r²SCAN": {"monolayer WSe₂": {"valence": 0.0, "conduction": 1.41}, "amorphous Al₂O₃": {"valence": -1.55, "conduction": 2.74}}}, "reaction_energy_at_mid-gap_eV": {"exchanging atoms with Cl₂ molecules and O₂ molecules": {"HSE06": 0.91, "HISS": 1.3, "r²SCAN": 1.26}}, "effect on the gap of monolayer WSe₂": {"bare, it has the charge −1 across the gap, as a fixed charge or an ionised acceptor; with the passivant, it is neutral across the gap": ["HSE06", "HISS", "r²SCAN"]}, "lowest_held_charges_as_the_Fermi_level_rises_through_that_gap": {"bare": {"HSE06": ["−1"], "HISS": ["−1"], "TASK": ["−1"], "r²SCAN": ["−1"]}, "passivated": {"HSE06": ["0"], "HISS": ["0"], "r²SCAN": ["0"]}}, "charge_transition_levels_eV": {"bare": {"+1/0, which are never the lowest together in HSE06": {"HSE06": -0.77, "HISS": -0.8, "TASK": -1.62, "r²SCAN": -1.14}, "+1/−1": {"HSE06": -1.04, "HISS": -1.04, "TASK": -1.76, "r²SCAN": -1.36}, "0/−1, which are never the lowest together in HSE06": {"HSE06": -1.31, "HISS": -1.28, "TASK": -1.9, "r²SCAN": -1.59}}, "passivated": "No deep level was found."}, "agreement_of_the_functionals": {"all_give_the_reaction_with_the_elements_one_sign": true, "all_give_one_effect_on_the_gap": true}, "bare_at_mid-gap_in_HSE06": [{"charge": "−1", "net_spin_moment_mu_B": 0, "atoms": [{"atom": "O161", "bonds_angstrom": {"H217": 0.969, "Al60": 1.781, "Al67": 2.038}, "bond_angles_degrees": [96.9, 115.2, 129.4], "iao_charge": -0.8, "iao_charge_in_the_clean_stack": -0.87}, {"atom": "Al95", "bonds_angstrom": {"O155": 1.778, "O193": 1.827, "O135": 1.852, "O211": 1.878, "O150": 2.166}, "iao_charge": 1.32, "iao_charge_in_the_clean_stack": 1.31}, {"atom": "O138", "bonds_angstrom": {"Al75": 1.8, "Al102": 1.846, "Al104": 1.941}, "bond_angles_degrees": [88.3, 93.8, 126.1], "iao_charge": -0.9, "iao_charge_in_the_clean_stack": -0.87}, {"atom": "O162", "bonds_angstrom": {"H218": 0.957, "Al68": 1.763}, "bond_angles_degrees": [111.1], "iao_charge": -0.89, "iao_charge_in_the_clean_stack": -0.67}, {"atom": "H217", "bonds_angstrom": {"O161": 0.969}, "iao_charge": 0.4, "iao_charge_in_the_clean_stack": 0.4}], "new_bonds_angstrom": {"Al60–O134": 2.02, "Al67–O161": 2.04, "Al77–O186": 1.97, "Al88–O153": 1.93, "O161–H217": 0.97}, "broken_bonds_angstrom": {"Al95–O138": 2.44, "O162–H217": 2.03}, "largest_move_of_a_host_atom_angstrom": {"within 5 Å": 1.79, "beyond": 0.65}, "included_correction_for_periodic_images_eV": 0.08}], "passivated_in_HSE06": [{"charge": "0", "net_spin_moment_mu_B": 0, "atoms": [{"atom": "Cl221", "bonds_angstrom": {"Al60": 2.13}, "iao_charge": -0.32}], "new_bonds_angstrom": {"Al60–Cl221": 2.13, "Al77–O186": 2.12}, "largest_move_of_a_host_atom_angstrom": {"within 5 Å": 1.29, "beyond": 0.63}, "included_correction_for_periodic_images_eV": 0.0, "near_atoms_angstrom": {"Cl221": [0.0, 0.0, 0.0], "Al60": [-1.4, 0.56, -1.5], "H217": [2.56, 0.51, 0.46], "O186": [-1.53, -1.01, -2.29], "Al67": [0.35, -1.56, -2.63], "O153": [-0.79, 1.96, -2.35], "O187": [1.97, -1.7, -1.8], "Se34": [-1.4, 1.05, 2.7], "Se31": [0.26, -1.83, 2.71], "O162": [3.32, 0.06, 0.06], "O134": [0.19, 3.36, -0.16], "O118": [0.7, 0.1, -3.36], "Se5": [1.89, 1.05, 2.71], "O159": [-3.15, 0.88, -1.17], "O166": [2.56, 1.37, -2.08], "O179": [-0.38, -3.1, -1.76], "Al64": [0.95, 1.85, -3.0]}}], "run_times": ["r²SCAN relaxation in our DFT code, 10 runs (219 to 220 atoms): 133 to 2,167 s each on 16 vCPUs (AMD EPYC, AMD EPYC 9755, Intel Xeon).", "search of the defect's forms with the learned potential PET-MAD, 2 runs (219 atoms): 174 to 396 s each on 16 vCPUs (Intel Xeon).", "r²SCAN single point with a search for lower states in our DFT code, 4 runs (219 to 220 atoms): 331 to 526 s each on 16 vCPUs (AMD EPYC, Intel Xeon, Intel Xeon 6975P-C).", "r²SCAN rough single points on the proposed forms in our DFT code, 3 runs (219 atoms): 76 to 127 s each on 16 vCPUs (AMD EPYC, AMD EPYC 9755, Intel Xeon 6975P-C).", "HSE06 relaxation in our DFT code (220 atoms): 34 s on one H200.", "HSE06 single point with a search for lower states in our DFT code (220 atoms): 45 s on one H200.", "HSE06 relaxation in our DFT code, 3 runs (219 atoms): 367 to 4,222 s each on 16 vCPUs (AMD EPYC 9755, AMD EPYC 9R45, Intel Xeon).", "HSE06 single point with a search for lower states in our DFT code, 3 runs (219 atoms): 766 to 1,441 s each on 32 vCPUs (AMD EPYC, Intel Xeon).", "HISS single point with a search for lower states in our DFT code, 3 runs (219 atoms): 800 to 2,639 s each on 32 vCPUs (AMD EPYC, Intel Xeon).", "HISS single point with a search for lower states in our DFT code, 2 runs (219 to 220 atoms): 67 to 72 s each on one H100.", "TASK single point with a search for lower states in our DFT code, 4 runs (219 to 220 atoms): 304 to 610 s each on 16 vCPUs (AMD EPYC, AMD EPYC 9755, Intel Xeon).", "r²SCAN relaxation in our DFT code, 5 runs (219 to 220 atoms): 15 to 24 s each on one H100.", "r²SCAN single point with a search for lower states in our DFT code (219 atoms): 20 s on one H100.", "HSE06 relaxation in our DFT code (219 atoms): 25 s on one H100.", "HSE06 single point with a search for lower states in our DFT code (219 atoms): 42 s on one H100."]}